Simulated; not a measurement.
{"material": "amorphous SiO₂/largely crystalline HfO₂ with an oxide layer of 50% La and 50% Lu", "family": "dipole layers between amorphous silica and largely crystalline hafnia", "design": {"dopant": "La", "codopant": "Lu", "share": 50}, "added_cations_1e14_per_cm2": {"La": 3.63, "Lu": 3.63}, "method": "Learned potentials made this structure. NEP89 quenched the two films, and PET-MAD relaxed them, and then, with every mass set to 25 u, melted the middle of the stack at 5000 K, held it at 3200 K for 4.5 ps, cooled it to 1400 K in 9 ps and then to 100 K, and relaxed it. r²SCAN at 500 eV (PAW, Γ point, dipole correction) then relaxed it for up to 12 steps, towards 0.12 eV/Å. Atoms tagged 0 stayed where the potentials put them, and those tagged 2 moved as one body. The undoped stacks' and crystalline oxides' values were calculated beforehand in the DFT code, with the same PAW files. A threshold shift is the vacuum step of a blank, which is the same stack with a layer of HfO₂, less this stack's.", "check_against_measurements": "This method missed its check: for six elements, differences between mean shifts were 0.32 V off, where 0.25 was allowed and predicting no change gives 0.44. That supports a large change's direction, and not its size. The other quantities are unchecked. No measured shift was compared for Lu.", "limits": "There is no silicon channel, gate metal or fixed charge, and the layer was put at the interface by hand. The potentials have no explicit long-range electrostatics. PET-MAD's energies favour large dipoles more than r²SCAN's do, so it probably exaggerates differences between layers. The slab's free faces can set its gap. The melt's height is fixed by an assumed volume for each oxide, which the added thickness mostly repeats.", "note": "This is one small glass. Its step scatters from glass to glass by 0.6 to 1.2 V, depending on the layer, so only the mean of many is a prediction. A state's shares are as the DFT code divides it among the atoms, and another division would give other shares.", "zero_of_the_shifts": "The blank only adds HfO₂ to HfO₂, which should shift nothing, yet its vacuum step lies 0.26 ± 0.05 V from that of the stack with no layer, for an unknown cause. So the zero of these shifts is unsure by about that much, and those from the blank were mostly more negative than the measured ones.", "threshold_shift_of_all_cells_V": {"mean": -0.413, "standard_error": 0.068, "cells": 128, "mean_from_the_stack_with_no_layer": -0.148}, "r2SCAN": {"vacuum_step_hafnia_less_silica_eV": -0.562, "slab_gap_eV": 3.829, "highest_filled_state_shares": {"O": 0.91, "Si": 0.0, "Hf": 0.04, "La": 0.02, "Lu": 0.03}, "lowest_empty_state_shares": {"O": 0.47, "Si": 0.01, "Hf": 0.42, "La": 0.06, "Lu": 0.03}, "threshold_shift_V": -0.322, "largest_force_left_eV_per_angstrom": 0.539, "dopants": {"La": {"effective_coordination_number": 5.18, "oxygen_bond_angstrom": 2.426, "share_of_its_oxygens_on_Si": 0.18, "share_of_its_oxygens_on_Hf": 0.76}, "Lu": {"effective_coordination_number": 5.52, "oxygen_bond_angstrom": 2.239, "share_of_its_oxygens_on_Si": 0.05, "share_of_its_oxygens_on_Hf": 0.95}}, "Si_O_Si_bridges": 47, "oxygens_on_one_Si": 2, "O_O_bonds": 0}, "structure_from_the_learned_potentials": {"cell_angstrom": [10.5, 10.5, 29.0], "elements": "O Si O O O O Si O O O Si O O Si O O Si Si Si O O Si O O O Si Si O Si O O O Si O O Si Si O O Si O Si O Si O O O O Si Si O O Si O O Si O O Si O O O O O O O Si O O O Si O O O Hf O O O O O Hf O O Hf O O Hf O O O Hf O O O Hf O O O Hf O Hf O O O O O O O O O O O Hf O O Hf Hf Hf O O Hf O O Hf Hf Hf Hf Hf Hf Hf O O O Hf Hf Hf O O O O O O Hf O La O O Lu O O La O La O La O Lu O Lu Lu O O O O", "tags": "01001000101100110111010010110011010010011000100000010010000101110110111111221222111211221221211221211122211212222211212222212122211111112111121211111111111111111111", "positions_angstrom": [[7.891, 5.193, 6.242], [9.222, 1.968, 10.582], [6.822, 0.282, 7.972], [1.609, 0.13, 7.923], [2.025, 1.525, 10.151], [0.536, 1.276, 5.801], [8.693, 3.921, 6.906], [8.406, 7.182, 7.944], [3.623, 8.913, 11.959], [0.491, 7.145, 7.836], [8.895, 4.777, 9.968], [7.824, 1.815, 9.761], [2.058, 3.404, 5.292], [9.74, 7.282, 8.882], [9.939, 5.977, 9.837], [7.096, 8.982, 9.869], [4.563, 2.6, 8.181], [2.481, 7.842, 11.465], [3.458, 5.016, 11.332], [7.421, 5.264, 10.482], [5.439, 8.671, 7.676], [9.896, 8.013, 11.663], [3.94, 5.146, 5.154], [1.858, 6.798, 5.563], [3.145, 5.179, 9.758], [4.308, 0.776, 5.852], [6.085, 6.104, 10.799], [1.012, 8.358, 11.898], [6.03, 9.64, 8.826], [7.02, 7.79, 5.769], [6.122, 9.942, 12.151], [3.972, 1.063, 11.865], [7.302, 1.797, 8.238], [9.789, 8.4, 10.028], [4.41, 7.724, 5.408], [0.564, 7.515, 6.24], [7.161, 8.815, 11.484], [9.622, 7.086, 5.612], [4.414, 2.258, 5.104], [3.255, 2.181, 10.93], [5.472, 8.377, 16.258], [1.221, 1.483, 8.725], [6.127, 2.892, 8.279], [3.434, 6.524, 5.89], [2.928, 3.549, 11.824], [3.928, 3.719, 7.226], [5.436, 10.142, 5.495], [4.317, 1.161, 7.444], [8.194, 6.815, 6.363], [3.628, 3.622, 5.638], [8.135, 2.38, 6.954], [2.727, 6.294, 12.104], [0.884, 2.815, 6.222], [3.536, 6.479, 7.5], [10.225, 1.514, 9.346], [1.424, 10.497, 6.301], [8.848, 4.271, 8.467], [2.868, 0.084, 5.564], [5.616, 8.594, 6.059], [9.421, 3.595, 10.923], [0.703, 9.109, 5.982], [6.558, 7.32, 11.788], [5.727, 5.283, 14.952], [4.831, 10.108, 9.846], [10.112, 3.799, 6.133], [4.194, 2.678, 9.737], [3.667, 6.564, 9.075], [1.507, 2.741, 7.738], [5.248, 6.681, 9.533], [8.617, 9.023, 12.148], [4.598, 10.123, 11.464], [2.779, 7.699, 9.855], [2.105, 6.924, 15.447], [5.228, 3.119, 17.29], [10.154, 0.641, 22.367], [8.406, 10.025, 22.08], [10.069, 0.745, 20.264], [6.654, 9.703, 23.892], [8.405, 7.301, 21.888], [8.402, 2.052, 21.881], [9.778, 3.547, 16.284], [1.553, 4.003, 16.771], [6.772, 3.007, 13.341], [4.903, 8.556, 23.469], [10.337, 6.013, 20.23], [8.336, 7.419, 18.577], [1.403, 8.557, 23.473], [1.403, 4.779, 22.083], [3.135, 0.678, 20.277], [4.903, 10.026, 22.077], [8.403, 3.302, 23.467], [7.488, 3.681, 19.583], [8.404, 4.776, 22.08], [7.962, 3.582, 15.511], [6.321, 6.552, 16.293], [3.155, 2.01, 23.836], [3.158, 7.261, 23.845], [9.087, 2.064, 17.653], [6.654, 5.89, 22.371], [8.017, 6.882, 15.362], [10.008, 0.414, 16.608], [4.785, 6.116, 18.034], [4.901, 4.778, 22.081], [6.65, 7.262, 23.84], [6.653, 2.01, 23.834], [2.706, 3.203, 19.082], [10.296, 8.779, 19.858], [4.9, 7.303, 21.885], [0.059, 1.913, 15.443], [4.901, 2.052, 21.88], [10.15, 2.009, 23.839], [1.403, 10.027, 22.08], [3.153, 0.641, 22.365], [1.4, 7.305, 21.89], [8.371, 10.123, 18.0], [8.655, 2.044, 19.603], [8.405, 8.555, 23.471], [4.91, 10.434, 19.598], [3.152, 9.703, 23.893], [1.4, 2.054, 21.883], [4.902, 3.302, 23.466], [10.155, 9.702, 23.896], [10.151, 7.26, 23.849], [8.346, 9.096, 19.647], [10.153, 5.892, 22.374], [1.416, 1.743, 19.691], [1.402, 3.305, 23.469], [6.655, 0.639, 22.365], [3.152, 5.893, 22.373], [8.557, 5.58, 19.282], [1.445, 6.987, 18.119], [4.781, 0.304, 17.729], [7.152, 5.233, 17.627], [5.784, 3.14, 15.111], [4.796, 7.165, 19.763], [5.779, 4.358, 18.676], [6.653, 4.451, 23.894], [3.733, 3.147, 15.08], [6.835, 0.694, 20.148], [10.428, 3.221, 19.658], [3.017, 6.163, 20.263], [10.153, 4.45, 23.896], [1.463, 7.816, 19.895], [3.151, 4.451, 23.896], [2.16, 4.854, 14.646], [1.435, 1.054, 17.818], [6.457, 5.934, 20.198], [6.604, 10.203, 16.524], [3.383, 8.678, 19.331], [9.54, 6.647, 12.38], [8.157, 5.148, 13.645], [10.256, 5.004, 14.869], [2.929, 8.488, 16.757], [8.484, 10.486, 15.32], [10.17, 7.126, 16.303], [6.092, 8.746, 19.613], [3.053, 2.448, 17.053], [9.134, 1.259, 11.986], [1.28, 4.829, 18.848], [7.72, 1.091, 13.586], [5.052, 5.159, 11.63], [9.79, 5.103, 17.747], [0.634, 9.246, 16.417], [6.04, 1.118, 15.106]]}, "structure_after_r2SCAN": {"cell_angstrom": [10.5, 10.5, 29.0], "elements": "O Si O O O O Si O O O Si O O Si O O Si Si Si O O Si O O O Si Si O Si O O O Si O O Si Si O O Si O Si O Si O O O O Si Si O O Si O O Si O O Si O O O O O O O Si O O O Si O O O Hf O O O O O Hf O O Hf O O Hf O O O Hf O O O Hf O O O Hf O Hf O O O O O O O O O O O Hf O O Hf Hf Hf O O Hf O O Hf Hf Hf Hf Hf Hf Hf O O O Hf Hf Hf O O O O O O Hf O La O O Lu O O La O La O La O Lu O Lu Lu O O O O", "tags": "01001000101100110111010010110011010010011000100000010010000101110110111111221222111211221221211221211122211212222211212222212122211111112111121211111111111111111111", "positions_angstrom": [[7.891, 5.193, 6.242], [9.284, 1.95, 10.524], [6.822, 0.282, 7.972], [1.609, 0.13, 7.923], [1.969, 1.542, 10.166], [0.536, 1.276, 5.801], [8.693, 3.921, 6.906], [8.406, 7.182, 7.944], [3.576, 8.907, 11.928], [0.491, 7.145, 7.836], [8.874, 4.786, 9.958], [7.838, 1.795, 9.776], [2.058, 3.404, 5.292], [9.74, 7.282, 8.882], [9.935, 5.968, 9.814], [7.086, 8.978, 9.869], [4.563, 2.6, 8.181], [2.447, 7.847, 11.423], [3.415, 5.024, 11.274], [7.399, 5.242, 10.47], [5.439, 8.671, 7.676], [9.89, 8.047, 11.632], [3.94, 5.146, 5.154], [1.858, 6.798, 5.563], [3.112, 5.158, 9.705], [4.308, 0.776, 5.852], [6.074, 6.089, 10.832], [0.999, 8.401, 11.876], [6.03, 9.64, 8.826], [7.02, 7.79, 5.769], [6.03, 9.858, 12.117], [3.941, 1.043, 11.835], [7.302, 1.797, 8.238], [9.795, 8.419, 9.997], [4.41, 7.724, 5.408], [0.564, 7.515, 6.24], [7.127, 8.818, 11.496], [9.622, 7.086, 5.612], [4.414, 2.258, 5.104], [3.232, 2.164, 10.919], [6.192, 7.947, 16.035], [1.221, 1.483, 8.725], [6.127, 2.892, 8.279], [3.434, 6.524, 5.89], [2.92, 3.546, 11.812], [3.928, 3.719, 7.226], [5.436, 10.142, 5.495], [4.317, 1.161, 7.444], [8.194, 6.815, 6.363], [3.628, 3.622, 5.638], [8.135, 2.38, 6.954], [2.69, 6.296, 12.029], [0.884, 2.815, 6.222], [3.536, 6.479, 7.5], [10.19, 1.573, 9.196], [1.424, 10.497, 6.301], [8.848, 4.271, 8.467], [2.868, 0.084, 5.564], [5.616, 8.594, 6.059], [9.417, 3.594, 10.906], [0.703, 9.109, 5.982], [6.56, 7.304, 11.784], [6.422, 4.86, 14.782], [4.8, 10.113, 9.804], [10.112, 3.799, 6.133], [4.161, 2.667, 9.723], [3.655, 6.561, 9.071], [1.507, 2.741, 7.738], [5.224, 6.654, 9.557], [8.608, 9.022, 12.126], [4.572, 10.097, 11.428], [2.745, 7.699, 9.811], [2.896, 6.478, 15.212], [5.978, 2.697, 17.046], [10.954, 0.154, 22.092], [9.206, 9.538, 21.805], [10.863, 0.256, 19.994], [7.454, 9.216, 23.616], [9.205, 6.815, 21.613], [9.202, 1.565, 21.605], [10.595, 3.109, 16.013], [2.266, 3.405, 16.486], [7.414, 2.792, 13.103], [5.703, 8.069, 23.194], [11.146, 5.538, 19.954], [9.135, 6.972, 18.343], [2.203, 8.071, 23.197], [2.202, 4.292, 21.807], [3.913, 0.2, 20.003], [5.703, 9.539, 21.802], [9.203, 2.816, 23.191], [8.294, 3.191, 19.306], [9.204, 4.29, 21.805], [8.795, 3.023, 15.174], [7.036, 6.123, 16.112], [3.954, 1.524, 23.561], [3.958, 6.775, 23.57], [9.932, 1.649, 17.389], [7.453, 5.404, 22.096], [8.741, 6.423, 15.218], [10.78, -0.082, 16.432], [5.586, 5.651, 17.784], [5.701, 4.291, 21.806], [7.45, 6.776, 23.564], [7.452, 1.524, 23.559], [3.482, 2.719, 18.822], [11.103, 8.302, 19.601], [5.7, 6.816, 21.61], [0.478, 1.358, 14.984], [5.701, 1.565, 21.605], [10.95, 1.522, 23.564], [2.203, 9.54, 21.804], [3.953, 0.154, 22.09], [2.2, 6.818, 21.615], [9.176, 9.76, 17.846], [9.438, 1.538, 19.324], [9.205, 8.068, 23.196], [5.678, 9.956, 19.332], [3.952, 9.217, 23.617], [2.2, 1.567, 21.607], [5.702, 2.816, 23.191], [10.955, 9.215, 23.62], [10.951, 6.773, 23.573], [9.154, 8.632, 19.442], [10.953, 5.406, 22.099], [2.19, 1.267, 19.436], [2.202, 2.818, 23.193], [7.455, 0.153, 22.089], [3.952, 5.406, 22.098], [9.344, 5.122, 19.022], [2.226, 6.491, 17.849], [5.507, -0.1, 17.47], [7.947, 4.768, 17.373], [6.463, 2.722, 14.839], [5.587, 6.699, 19.504], [6.593, 3.889, 18.433], [7.452, 3.964, 23.619], [4.443, 2.569, 14.831], [7.608, 0.213, 19.892], [11.222, 2.734, 19.409], [3.814, 5.673, 19.985], [10.952, 3.963, 23.621], [2.252, 7.312, 19.624], [3.951, 3.964, 23.621], [2.963, 4.4, 14.467], [2.189, 0.595, 17.525], [7.254, 5.461, 19.929], [7.396, 9.721, 16.277], [4.177, 8.21, 19.073], [9.605, 6.633, 12.284], [8.775, 4.781, 13.422], [11.038, 4.575, 14.61], [3.705, 8.066, 16.497], [9.289, 9.84, 15.201], [10.932, 6.679, 16.035], [6.881, 8.277, 19.306], [3.904, 1.891, 16.849], [9.632, 1.169, 11.851], [2.056, 4.333, 18.58], [8.975, 1.122, 13.876], [5.004, 5.136, 11.627], [10.565, 4.629, 17.48], [1.425, 8.791, 16.187], [7.045, 0.806, 14.976]]}, "run_times": ["melt and quench of 2 cells with the learned potential PET-MAD, 64 runs (164 atoms): 2,017 to 5,329 s each on 4 vCPUs (AMD EPYC, Intel Xeon).", "r²SCAN relaxation, 128 runs (164 atoms): 129 to 757 s each on 16 vCPUs (AMD EPYC, Intel Xeon).", "HSE06 single point, 4 runs (164 atoms): 446 to 732 s each on 16 vCPUs (AMD EPYC, Intel Xeon)."]}